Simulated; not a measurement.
{"material": "A free film of brookite (Pbca) TiO2 with (001) faces, 6 layers of cations thick, at its crystal's own lattice, bare", "series": ["A free film of TiO2, about 1.5 nm thick, at its crystal's own lattice, bare. What changes is the phase and its face.", "A free film of brookite (Pbca) TiO2 with (001) faces, at its crystal's own lattice, bare. What changes is the thickness.", "A free film of brookite (Pbca) TiO2 with (001) faces, 6 layers of cations thick, bare. What changes is the strain.", "A free film of brookite (Pbca) TiO2 with (001) faces, 6 layers of cations thick, at its crystal's own lattice, with both faces ended alike. What changes is the ending."], "method": "Plane-wave PAW DFT in VASP 6.6.1, with static nuclei and a 600 eV cutoff, on a neutral periodic film of Ti24O48 with 14 Å of vacuum and a dipole correction. It was cut from the crystal's r²SCAN+rVV10 structure (indexed on a cell of 9.167, 5.441 and 5.123 Å at 90.0°, 90.0° and 90.0°), with a face of 5.441 × 9.167 Å at 90.0°. Energies are on a 2×1 k-mesh that is shifted off Γ. Levels are on a 2×2 one with Γ, which can miss a band's edge, and so are HSE06's energies, as differences from r²SCAN+rVV10's. One-shot HSE06 is HSE06's energy and levels on r²SCAN+rVV10's orbitals, without self-consistency. There is no vibrational energy, substrate or electrode. The learned potential PET-MAD, with an electrostatic term of ours, relaxed 633 arrangements of a face on 2 cuts of the crystal, with the inside held, and then 45 whole films. It also relaxed 3 starts made from the forms that like films take at another thickness or strain, in a smaller cell or in a like compound. With steps from PET-MAD, r²SCAN+rVV10 relaxed 5 structures, and this is the lowest that keeps the phase. The others ended +0.11, +0.57, +0.66 and +0.71 eV from it. No larger cell was searched, and no other phase unless this film or a like one fell into it. Every atom was free, with no symmetry. The other functionals' values are single points on that structure and on its crystal's. By our own marks, a film keeps its phase if at most a twentieth of its middle layers' bonds break, as few are new, and as vectors they lie within 0.35 Å of the crystal's on average. A bond that moves by over 1.2 Å counts as broken.", "known_errors": ["r²SCAN+rVV10's bare surface energies, as means over Wulff shapes, against 17 measured on oxides, nearly all by calorimetry on powders: 28% off on average (our mark is 25%), and 7 are too large in size; the changes between them are 79% off (mark 50%), and 37 of 49 go the right way. This missed our marks. The measurements disagree too: monoclinic ZrO2 has 3.45 J/m² by its heat of solution (Radha et al., 2009), and 1.93 by that of adsorbing water (Drazin and Castro, 2015).", "r²SCAN+rVV10's shifts of the outer atoms, against 18 from diffraction on TiO2, Al2O3, MgO and ZnO: 64% off on average (our mark is 40%), and 12 are too large in size; 16 of 18 have the right sign. This missed our marks.", "The crystals' ionisation energies in HSE06, one-shot or self-consistent, against 9 from photoemission on oxides and GaN: 7% off on average (our mark is 10%), and 3 are too large in size; the changes between them are 71% off (mark 50%), and 24 of 27 go the right way. This missed our marks.", "A search with twice the effort, from another seed, found a lower form, by over 0.02 J/m², in 0 of 40 bare films that keep their phase. The largest gain was 0.00 J/m², or 0% of their mean surface energy.", "The records give the forms so found, but a film with no such start may have missed as much.", "In PBEsol, Quantum ESPRESSO's energies for each area differ from VASP's by 1.1% on average, in 82 of our bare films.", "On average over the 83 of our bare TiO2 films that had both, one-shot HSE06 differs from self-consistent HSE06 by 1.2% in the energy for each area, -0.04 eV (-0.4%) in the ionisation energy and +0.40 eV (+10.1%) in the gap.", "All these functionals put the anatase, brookite and α-PbO₂-type crystals under rutile, but calorimetry has the first two 27 and 7 meV per cation over it (Ranade et al., 2002), so comparisons of TiO2's phases are biased against rutile."], "thickness_at_the_crystal's_density_nm": 1.54, "r²SCAN+rVV10_phase": "Of the 72 bonds that its middle has as cut, it has broken 0, and it has made 0 new. As vectors they lie 0.10 Å from the crystal's. The coordination there is 5.7. So it keeps its phase.", "energies": {"about": "The film's energy over that of its crystal, for the area of its two faces, so it's their mean.", "surface_energy_J_per_m2": {"r²SCAN+rVV10": 1.314, "r²SCAN": 1.03, "PBEsol": 0.91, "LDA": 1.216, "one-shot HSE06": 0.79, "spread_as_percent_of_the_main_value": 40}, "the_compound's_usual_phase": "rutile (P4₂/mnm)", "the_film's_energy_over_that_phase's_crystal_meV_per_cation": {"r²SCAN+rVV10": 325.1, "r²SCAN": 238.6, "PBEsol": 194.1, "LDA": 283.8, "one-shot HSE06": 162.4}, "its_own_crystal's_part_of_that_meV_per_cation": {"r²SCAN+rVV10": -15.8, "r²SCAN": -28.7, "PBEsol": -41.9, "LDA": -31.7, "one-shot HSE06": -42.7}}, "r²SCAN+rVV10_stress": {"about": "The film's stress beyond its crystal's, as the mean of its two faces. It's positive where a face would shrink, and x is along the cell's first axis.", "surface_stress_N_per_m": {"xx": -1.49, "yy": -1.96, "xy": -0.02}}, "levels_eV": {"the_top's_vacuum_over_the_bottom's": {"r²SCAN+rVV10": 0.0, "r²SCAN": 0.0, "PBEsol": 0.0, "LDA": 0.0}, "about_the_edges": "Against the vacuum beside each face. The film's own edges are its last filled and first empty levels, wherever in the film they lie. The crystal's edges are those of the bulk, placed by the mean potential at the middle layers' cations, so they leave out surface states and confinement.", "the_film's_own_edges": {"r²SCAN+rVV10": {"top": {"ionisation_energy": 8.58, "electron_affinity": 6.07}, "bottom": {"ionisation_energy": 8.58, "electron_affinity": 6.07}, "gap": 2.52}, "one-shot HSE06": {"top": {"ionisation_energy": 9.3, "electron_affinity": 5.22}, "bottom": {"ionisation_energy": 9.3, "electron_affinity": 5.22}, "gap": 4.08}}, "the_crystal's_edges": {"r²SCAN+rVV10": {"top": {"ionisation_energy": 8.83, "electron_affinity": 6.11}, "bottom": {"ionisation_energy": 8.83, "electron_affinity": 6.11}, "gap": 2.72}, "one-shot HSE06": {"top": {"ionisation_energy": 9.53, "electron_affinity": 5.29}, "bottom": {"ionisation_energy": 9.53, "electron_affinity": 5.29}, "gap": 4.24}}}, "r²SCAN+rVV10_structure": {"about": "Coordinations are Hoppe's effective ones, with their weighted bond lengths. An anion's charge is Bader's, with its hydrogens'. A face's anions are those down to 1.2 Å under its outer layer of cations. As cut, each layer has cations at more than one height, and the spacings are between the layers' mean heights, not between single planes.", "space_group_within_0.05_A": "Pca2_1", "its_cut_leaves_two_like_faces": true, "the_crystal": {"coordination": 5.8, "bond_A": 1.943, "bader_charge_e": 2.35, "anions": ["16 O on 3 cations at 1.96 Å, -1.18 e"]}, "layers_of_cations_from_the_top": {"coordination": [4.1, 5.2, 5.7, 5.7, 5.2, 4.1], "bond_A": [1.84, 1.913, 1.939, 1.939, 1.913, 1.84], "bader_charge_e": [2.27, 2.32, 2.34, 2.34, 2.32, 2.27]}, "spacings_between_them_A": [2.573, 2.518, 2.573], "their_changes_from_the_crystal's_percent": [12.2, 0.4, -1.7, 0.4, 12.2], "each_face's_anions_and_any_foreign_ones_inside": {"top": ["8 O on 2 cations at 1.82 Å, -1.10 e"], "bottom": ["8 O on 2 cations at 1.82 Å, -1.10 e"]}, "cell_A": [[5.441, 0.0, 0.0], [0.0, 9.167, 0.0], [0.0, 0.0, 30.8]], "fractional_positions": {"O": "0.2567 0.2205 0.7731; 0.7567 0.2798 0.7730; 0.9976 0.9986 0.7257; 0.4970 0.5013 0.7255; 0.9144 0.7103 0.7152; 0.4146 0.7898 0.7152; 0.6578 0.2019 0.6962; 0.1578 0.2977 0.6962; 0.8199 0.5067 0.6551; 0.3194 0.9935 0.6550; 0.0871 0.7710 0.6330; 0.5870 0.7288 0.6329; 0.3570 0.2768 0.6176; 0.8568 0.2236 0.6176; 0.6301 0.0060 0.5964; 0.1301 0.4941 0.5964; 0.1273 0.9898 0.5719; 0.6276 0.5102 0.5719; 0.8647 0.7309 0.5485; 0.3649 0.7695 0.5484; 0.5817 0.2301 0.5352; 0.0819 0.2697 0.5351; 0.3242 0.4927 0.5110; 0.8242 0.0076 0.5110; 0.3242 0.9927 0.4890; 0.8243 0.5076 0.4890; 0.0819 0.7697 0.4649; 0.5818 0.7302 0.4648; 0.3649 0.2695 0.4516; 0.8647 0.2309 0.4515; 0.6275 0.0102 0.4281; 0.1274 0.4898 0.4281; 0.1300 0.9941 0.4036; 0.6301 0.5060 0.4036; 0.8568 0.7236 0.3824; 0.3570 0.7768 0.3824; 0.5870 0.2288 0.3671; 0.0871 0.2711 0.3670; 0.3194 0.4935 0.3450; 0.8198 0.0067 0.3449; 0.1578 0.7977 0.3038; 0.6578 0.7020 0.3038; 0.4147 0.2899 0.2848; 0.9145 0.2103 0.2848; 0.4971 0.0013 0.2745; 0.9976 0.4987 0.2743; 0.7567 0.7798 0.2270; 0.2568 0.7205 0.2269", "Ti": "0.9894 0.1899 0.7403; 0.4893 0.3101 0.7402; 0.1302 0.8509 0.6953; 0.6301 0.6491 0.6952; 0.0431 0.3620 0.6437; 0.5429 0.1380 0.6437; 0.3817 0.8634 0.6051; 0.8818 0.6368 0.6051; 0.8824 0.1208 0.5626; 0.3822 0.3795 0.5626; 0.0734 0.8666 0.5192; 0.5736 0.6337 0.5192; 0.5736 0.1337 0.4808; 0.0734 0.3666 0.4808; 0.3822 0.8795 0.4374; 0.8824 0.6208 0.4374; 0.3817 0.3634 0.3949; 0.8818 0.1368 0.3949; 0.5429 0.6381 0.3563; 0.0431 0.8621 0.3563; 0.6302 0.1491 0.3048; 0.1302 0.3509 0.3047; 0.4893 0.8101 0.2598; 0.9894 0.6899 0.2597"}}, "notes_on_the_results": {"doubts": ["It lies on another cut of the crystal than the one that breaks the fewest bonds, on which it ended higher or left its phase. Like films may lie on either cut, and a difference between them can be mainly due to that."]}, "run_times": ["a crystal's r²SCAN+rVV10 relaxation in VASP, with steps from PET-MAD (24 atoms): 976 s on 16 vCPUs (Intel Xeon).", "a search of the faces with the learned potential PET-MAD, 3 runs (72 atoms): 166 to 376 s each on 16 vCPUs (AMD EPYC, Intel Xeon).", "a film's r²SCAN+rVV10 relaxation in VASP, with steps from PET-MAD, 5 runs (72 atoms): 1,091 to 1,334 s each on 16 vCPUs (AMD EPYC).", "relaxations with the learned potential PET-MAD, 3 runs (72 atoms): 18 to 34 s each on 8 vCPUs (AMD EPYC, Intel Xeon).", "a film's single points in VASP, in r²SCAN+rVV10, r²SCAN, PBEsol and the LDA, with Bader's charges by critic2 (72 atoms): 2,976 s on 16 vCPUs (AMD EPYC).", "a film's one-shot HSE06 single point in VASP, after one in r²SCAN+rVV10 (72 atoms): 1,292 s on 32 vCPUs (Intel Xeon).", "a crystal's single points in VASP, in r²SCAN+rVV10, r²SCAN, PBEsol and the LDA, with Bader's charges by critic2, 2 runs (6 to 24 atoms): 170 to 580 s each on 8 vCPUs (AMD EPYC).", "a crystal's one-shot HSE06 single point in VASP, after one in r²SCAN+rVV10, 2 runs (24 atoms): 318 to 511 s each on 16 vCPUs (AMD EPYC).", "a crystal's single points in VASP, in r²SCAN+rVV10, r²SCAN, PBEsol and the LDA, with Bader's charges by critic2 (24 atoms): 640 s on 16 vCPUs (AMD EPYC).", "a crystal's r²SCAN+rVV10 relaxation in VASP, with steps from PET-MAD (6 atoms): 218 s on 8 vCPUs (AMD EPYC).", "a crystal's one-shot HSE06 single point in VASP, after one in r²SCAN+rVV10 (6 atoms): 351 s on 8 vCPUs (AMD EPYC)."]}